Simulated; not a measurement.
{"formula": "Cs2MnF6", "space_group": "Fm-3m", "property": "phonon spectrum", "method": {"name": "harmonic phonons by finite displacements in r²SCAN+U", "program": "The DFT code for the forces and phonopy 4.13 for the interpolation, with our own scripts for the force constants and sums", "known_error": "In our tests of r²SCAN on magnetic insulators, mostly with a U, the highest optical frequency at Γ, without any longitudinal shift, was typically 1% from the measured one and at worst 35% (17 crystals), and the entropy, which lacks the spins' part, up to 22% too low (4)."}, "notes": ["The force constants are from frozen waves at 8 distinct wavevectors, on a superlattice that is at least 25 Å across.", "The LO–TO splitting is from Born charges and ε∞ found by perturbation theory with PBEsol+U, on the crystal as relaxed in PBEsol+U, with a U of 3.9 eV on Mn, so the longitudinal modes and the highest frequency are less sure than the rest.", "The optical frequencies at Γ are without the shift of the longitudinal modes.", "The sums over the modes are given whether or not the crystal survives to each temperature, and leave out anharmonicity, thermal expansion and the spins' part.", "An instability between the calculated wavevectors could be missed, as could a weak one to a uniform strain.", "The Debye temperature is that of a Debye spectrum with the same mean frequency, and can lie far from the usual one, which rests on the sound waves.", "The dispersion's lines are in the reciprocal axes of the conventional cell, and run from Γ up to the wave that doubles the primitive cell. At ζ = 0 the longitudinal modes have their shift for that direction.", "The remaining notes are on the crystal's structure and ground state.", "In our tests on five chlorides and bromides, the gap in r²SCAN with a U was up to 1.5 eV too narrow. We have tested no fluoride, whose gap may be several eV too narrow.", "r²SCAN+U can choose the wrong magnetic order, or give one to a crystal that really has none."], "caution": "The crystal's structure or ground state is in some doubt; see the notes after the results.", "structure": {"cell": {"a": 8.945}, "sites": [["Cs", "8c", 0.25, 0.25, 0.25], ["Mn", "4a", 0, 0, 0], ["F", "24e", 0.203, 0, 0]], "relaxed_in": "r²SCAN+U (U = 1.7 eV on Mn)", "starting_structure": "a calculated one from the Materials Project"}, "values": {"has_imaginary_modes": false, "highest_frequency_cm-1": 656, "optical_frequencies_at_gamma_cm-1": [65, 65, 65, 85, 85, 85, 88, 88, 88, 222, 222, 222, 292, 292, 292, 325, 325, 325, 496, 496, 585, 614, 614, 614], "highest_longitudinal_frequency_at_gamma_cm-1": 654, "frequencies_at_zone_boundary_cm-1": {"L": [32, 32, 58, 58, 63, 75, 85, 87, 87, 90, 91, 91, 222, 225, 225, 292, 292, 304, 325, 325, 332, 499, 499, 585, 608, 608, 653], "X": [48, 48, 49, 49, 52, 83, 86, 86, 88, 91, 92, 92, 224, 224, 226, 291, 291, 304, 326, 326, 334, 495, 508, 585, 614, 614, 638]}, "dispersion_cm-1": {"(ζ, 0, 0)": {"ζ = 0": [0, 0, 0, 65, 65, 65, 85, 85, 85, 88, 88, 122, 222, 222, 222, 292, 292, 292, 325, 325, 330, 496, 496, 585, 614, 614, 654], "ζ = 1/2": [25, 25, 47, 59, 62, 62, 85, 85, 86, 90, 90, 113, 223, 223, 224, 292, 292, 298, 325, 325, 333, 496, 501, 585, 614, 614, 650], "ζ = 1": [48, 48, 49, 49, 52, 83, 86, 86, 88, 91, 92, 92, 224, 224, 226, 291, 291, 304, 326, 326, 334, 495, 508, 585, 614, 614, 638]}, "(ζ, ζ, 0)": {"ζ = 0": [0, 0, 0, 65, 65, 65, 85, 85, 85, 88, 88, 122, 222, 222, 222, 292, 292, 292, 325, 325, 330, 496, 496, 585, 614, 614, 654], "ζ = 1/2": [33, 39, 56, 58, 60, 67, 84, 85, 87, 91, 91, 99, 223, 224, 225, 292, 296, 297, 325, 328, 332, 499, 499, 585, 608, 619, 644], "ζ = 1": [48, 48, 49, 49, 52, 83, 86, 86, 88, 91, 92, 92, 224, 224, 226, 291, 291, 304, 326, 326, 334, 495, 508, 585, 614, 614, 638]}, "(ζ, ζ, ζ)": {"ζ = 0": [0, 0, 0, 65, 65, 65, 85, 85, 85, 88, 88, 122, 222, 222, 222, 292, 292, 292, 325, 325, 330, 496, 496, 585, 614, 614, 654], "ζ = 1/4": [20, 20, 42, 62, 62, 64, 85, 86, 86, 90, 90, 112, 222, 224, 224, 292, 292, 298, 325, 325, 332, 497, 497, 585, 611, 611, 656], "ζ = 1/2": [32, 32, 58, 58, 63, 75, 85, 87, 87, 90, 91, 91, 222, 225, 225, 292, 292, 304, 325, 325, 332, 499, 499, 585, 608, 608, 653]}}, "density_of_states": {"bin_width_cm-1": 40, "percent_of_modes": [5, 17, 22, 0, 0, 11, 0, 11, 11, 0, 0, 0, 7, 0, 4, 9, 2]}, "mean_frequency_cm-1": 254, "mean_frequency_by_element_cm-1": {"Cs": 61, "Mn": 380, "F": 297}, "debye_temperature_of_the_mean_frequency_K": 486, "widest_gap_cm-1": 161, "branch_groups": [{"branches": 12, "range_cm-1": [0, 122], "kinetic_energy_percent": {"Cs": 50, "F": 41}}, {"branches": 3, "range_cm-1": [222, 226], "kinetic_energy_percent": {"F": 100}}, {"branches": 3, "range_cm-1": [291, 304], "kinetic_energy_percent": {"F": 100}}, {"branches": 3, "range_cm-1": [325, 334], "kinetic_energy_percent": {"F": 82, "Mn": 18}}, {"branches": 2, "range_cm-1": [495, 508], "kinetic_energy_percent": {"F": 100}}, {"branches": 1, "range_cm-1": [585, 585], "kinetic_energy_percent": {"F": 100}}, {"branches": 3, "range_cm-1": [608, 656], "kinetic_energy_percent": {"F": 53, "Mn": 47}}], "zero_point_energy_meV_per_atom": 47.2, "vibrational_free_energy_meV_per_atom": {"50 K": 46, "100 K": 41, "200 K": 22, "298 K": -7, "600 K": -133, "1000 K": -357}, "vibrational_entropy_J_per_K_mol_atoms": {"50 K": 5.8, "100 K": 13.0, "200 K": 23.7, "298 K": 31.6, "600 K": 47.5, "1000 K": 59.9}, "isochoric_heat_capacity_J_per_K_mol_atoms": {"50 K": 8.1, "100 K": 12.8, "200 K": 18.4, "298 K": 21.1, "600 K": 23.8, "1000 K": 24.5}, "isochoric_specific_heat_at_298_K_J_per_g_K": 0.437, "mean_on_site_force_constant_N_per_m": {"Cs": 33, "Mn": 665, "F": 135}, "rms_displacement_along_one_axis_at_298_K_Å": {"Cs": 0.158, "Mn": 0.14, "F": 0.172}, "rms_displacement_along_one_axis_at_0_K_Å": {"Cs": 0.049, "Mn": 0.047, "F": 0.073}}, "measured": ["The measured highest infrared-active phonon that isn't an LO mode is 619 cm⁻¹, by infrared absorption, on a powder (Butucelba, thesis, 1971).", "A measured frequency includes anharmonicity, which a harmonic one leaves out, and a mode that the measurement doesn't see can lie higher."], "ground_state": {"method": "r²SCAN+U", "program": "dft", "energy_above_hull_meV_per_atom": 0, "magnetic_order": "ferromagnetic", "kind_of_order_is_decided_in_this_method": false}, "notes_on_the_results": {"notes": ["The zone's boundary is listed only where a wave doubles the cell. The softest mode there has 60% of its kinetic energy on Cs, 26% on F and 14% on Mn, and moves the atoms mostly across the wavevector.", "The forces are those of its calculated ferromagnetic order at 0 K.", "The remaining notes are on the crystal's structure and ground state.", "The magnetic order is undecided, since the lowest states are too close to rank with confidence.", "The gap depends on the order: in r²SCAN+U and on the same k-points, another state, with opposed spins and no net moment, has a gap that is 0.12 eV wider."]}, "run_times": {"this_property": ["r²SCAN+U single point, 5 runs (9 atoms, 4×4×4 k-mesh, spin-polarised): 11 to 27 s each on 4 vCPUs (AMD EPYC), summing to 2.0 min.", "r²SCAN+U single point, 31 runs (spin-polarised): from 14 s (18 atoms, 32 k-points) to 39 s (36 atoms, 16 k-points) on 16 vCPUs (AMD EPYC), summing to 14 min.", "PBEsol+U single point, 2 runs (9 atoms, spin-polarised): 7 s (4×4×4 k-mesh) and 10 s (6×6×6 k-mesh) on 4 vCPUs (AMD EPYC).", "PBEsol+U relaxation (9 atoms, 4×4×4 k-mesh, spin-polarised, 5 steps): 12 s on 4 vCPUs (AMD EPYC).", "PBEsol+U single point with band energies, 3 runs (9 atoms, 6×6×6 k-mesh, spin-polarised): from 8 s (bands at 12 k-points) to 13 s (bands at 32 k-points) on 4 vCPUs, summing to 30 s.", "PBEsol+U DFPT permittivity and Born charges with their ground state (9 atoms, 4×4×4 k-mesh, further k-points of its own for the field's response, spin-polarised): 20 s on 4 vCPUs (AMD EPYC).", "phonopy, phonon spectrum and thermal properties from given force constants (9 atoms): 3 s on 4 vCPUs (AMD EPYC).", "phonopy, phonon density of states from given force constants (9 atoms): 4 s on 4 vCPUs (AMD EPYC).", "phonopy, phonon dispersion from given force constants (9 atoms): 3 s on 4 vCPUs (AMD EPYC).", "Together these used 4.0 vCPU-hours."]}}